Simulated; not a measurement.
{"material": "amorphous Si₃₉Te₆₁", "family": "infrared chalcogenide glasses", "design": {"base": "Te", "second": "Si", "second_percent": 39, "third": null, "third_percent": 0, "fourth": null, "fourth_percent": 0}, "nominal_atomic_percent": {"Si": 39.0, "Te": 61.0}, "method": "One cell of this glass, which learned potentials quenched from the melt and DFT then relaxed. One cell's values scatter about the glass's. The melts were cooled under a load, which was chosen to bring six trial glasses near their measured densities. So fast a quench leaves more disorder than a real glass has, and the composition may really crystallise or unmix. VASP then calculated the cells in r²SCAN+rVV10 at one k-point, without spin. A learned potential proposes how the ions follow a strain or a field, and directions in which it slides are pinned. That can leave one cell's modulus a fifth too high. The moduli are Voigt's averages, an upper bound. Neighbours are counted within 0.4 Å of the sum of their covalent radii but not across four-membered rings, and their means are over the atoms. The mean bond length averages each kind of bond's median. The formation energy is from the elements' crystals and molecules, with no correction. The electrons' responses are plain r²SCAN's. The spectrum is of independent electrons on a finer mesh, with the empty bands raised by HSE06's shift. Tauc's line is fitted where α is 100,000 to 400,000 per cm. The index is at 1550 nm, from that spectrum alone. The index leaves out the defects' absorption, below the Tauc gap or under 0.25 eV in r²SCAN. A nearly gapless cell's index can be a fifth from the others'.", "check_against_measurements": {"summary": "Against measurements on chalcogenide films and glasses, this method's mean error, and its root-mean-square error in a change, were: density 3% low and 4% (32 cases, and 1 with no value); Young's modulus 14% low and 20% (32 cases); index 7% high and 11% (18 cases); dielectric constant κ 4% high and 24% (8 cases, and 2 with no value); Tauc gap 22% low and 29% (27 cases). Over amorphous materials of all sorts, they were 1% high and 2% for 50 bond lengths, and 1% high and 13% for 53 coordination numbers. Between like materials the Tauc gap did no better than predicting no change. There were too few cases to judge dielectric constant κ. No formation energy or thermal conductivity was compared.", "properties": {"density": {"bar": "met", "least_change_taken_as_resolved": "10%"}, "Young's modulus": {"bar": "missed, with an error in a change of 20%, against a bar of 13% and 44% for predicting no change", "least_change_taken_as_resolved": "22%"}, "refractive index": {"bar": "missed, with an error in a change of 11%, against a bar of 3.5% and 22% for predicting no change", "least_change_taken_as_resolved": "13%"}, "mean bond length": {"bar": "missed, with an error in a change of 2.7% among films, against a bar of 2% and 22% for predicting no change", "least_change_taken_as_resolved": "4%"}, "mean coordination number": {"bar": "missed, with an error in a change of 13% (15% among films), against a bar of 10% and 69% for predicting no change", "least_change_taken_as_resolved": "17%"}}, "failed": {"Tauc gap, between like materials": "an error in a change of 29%, against a bar of 9% and 24% for predicting no change"}}, "atoms_in_the_cell": {"Si": 39, "Te": 61}, "density_g_per_cm3": 4.195, "youngs_modulus_gpa": 21.821, "mean_coordination": 2.78, "mean_bond_length_angstrom": 2.519, "formation_energy_ev_per_atom": 0.025, "bulk_modulus_gpa": 15.166, "shear_modulus_gpa": 8.658, "failures": [], "structure_from_the_learned_potential": {"cubic_cell_side_angstrom": 15.146, "positions_angstrom": {"Si": [[12.913, 2.89, 8.013], [3.931, 7.68, 5.855], [2.285, 11.563, 13.068], [2.179, 9.777, 1.457], [7.049, 6.241, 1.853], [0.516, 12.766, 14.021], [5.601, 5.536, 8.435], [14.18, 2.982, 13.331], [2.015, 9.373, 8.334], [14.676, 4.034, 1.496], [1.939, 8.346, 4.732], [6.79, 14.688, 1.749], [14.679, 3.525, 3.732], [2.823, 1.007, 7.107], [10.26, 6.682, 13.627], [8.079, 5.823, 13.498], [1.366, 2.617, 13.678], [5.922, 6.868, 4.887], [8.239, 12.435, 11.57], [8.846, 4.771, 1.362], [12.652, 1.158, 9.524], [9.782, 1.972, 7.71], [6.211, 3.257, 8.797], [1.16, 10.203, 11.403], [8.222, 12.903, 2.407], [12.736, 2.2, 5.791], [14.065, 11.072, 14.121], [9.15, 9.076, 10.992], [11.156, 10.257, 5.913], [13.626, 12.247, 1.749], [8.197, 12.838, 13.894], [4.708, 14.758, 4.912], [10.442, 10.372, 9.535], [2.391, 1.553, 10.488], [1.232, 6.799, 3.071], [7.484, 5.561, 11.278], [1.012, 1.653, 8.539], [12.067, 12.113, 3.531], [2.253, 14.789, 11.918]], "Te": [[5.301, 6.602, 10.694], [7.416, 2.265, 6.82], [2.598, 3.705, 11.748], [9.273, 6.784, 9.973], [2.678, 0.517, 14.225], [12.483, 4.409, 4.573], [14.988, 13.976, 11.932], [3.977, 12.94, 11.744], [12.633, 9.198, 9.055], [10.248, 9.176, 13.267], [3.786, 10.748, 14.919], [4.418, 14.126, 2.456], [14.321, 5.482, 12.997], [1.09, 11.528, 9.255], [13.018, 12.0, 5.856], [0.357, 8.41, 6.666], [2.566, 10.629, 3.783], [10.735, 0.723, 5.72], [6.851, 1.896, 2.685], [11.711, 7.966, 6.744], [10.805, 9.929, 3.42], [12.997, 2.57, 0.392], [2.775, 7.374, 1.152], [13.996, 9.485, 12.234], [6.954, 10.297, 11.041], [1.906, 3.781, 0.697], [5.288, 5.05, 3.246], [14.665, 9.896, 1.211], [6.588, 14.837, 14.279], [14.498, 14.882, 8.483], [10.763, 6.387, 0.938], [4.541, 1.192, 9.102], [11.963, 12.113, 14.974], [9.455, 14.973, 14.271], [9.393, 3.061, 3.133], [10.803, 4.25, 8.08], [3.366, 5.649, 7.33], [1.621, 4.723, 4.439], [7.513, 8.193, 3.423], [1.969, 7.992, 10.464], [6.421, 7.256, 14.756], [7.012, 14.142, 5.816], [8.201, 3.508, 14.438], [0.357, 13.863, 1.176], [12.433, 1.723, 11.978], [2.87, 13.733, 6.391], [10.281, 0.267, 9.533], [4.029, 2.054, 5.161], [14.112, 6.494, 1.932], [9.241, 11.067, 7.402], [0.012, 3.979, 8.366], [7.632, 3.072, 10.854], [7.144, 11.761, 4.378], [4.326, 9.689, 7.331], [10.795, 12.265, 11.18], [7.118, 14.309, 10.521], [14.79, 1.191, 4.688], [11.802, 5.695, 11.847], [8.052, 11.15, 0.599], [10.517, 13.974, 2.74], [7.389, 6.498, 6.916]]}}, "structure_relaxed_by_dft": {"cubic_cell_side_angstrom": 15.204, "positions_angstrom": {"Si": [[12.927, 2.868, 8.078], [3.932, 7.665, 5.886], [2.329, 11.597, 13.08], [2.269, 9.755, 1.404], [7.126, 6.249, 1.841], [0.527, 12.725, 14.074], [5.563, 5.514, 8.464], [14.17, 3.019, 13.379], [1.961, 9.426, 8.299], [14.677, 4.006, 1.522], [2.006, 8.336, 4.675], [6.82, 14.767, 1.66], [14.708, 3.495, 3.762], [2.868, 1.065, 7.174], [10.292, 6.654, 13.617], [8.097, 5.813, 13.555], [1.279, 2.62, 13.72], [5.925, 6.88, 4.909], [8.223, 12.602, 11.731], [8.898, 4.754, 1.341], [12.659, 1.166, 9.604], [9.793, 1.894, 7.811], [6.219, 3.245, 8.846], [1.143, 10.226, 11.445], [8.34, 13.037, 2.291], [12.729, 2.187, 5.858], [14.137, 11.034, 14.245], [9.188, 9.163, 11.097], [11.165, 10.363, 5.991], [13.739, 12.262, 1.773], [8.238, 13.344, 13.967], [4.775, 14.797, 4.972], [10.443, 10.515, 9.658], [2.4, 1.597, 10.525], [1.265, 6.771, 3.036], [7.499, 5.601, 11.323], [1.021, 1.698, 8.586], [12.152, 12.238, 3.564], [2.228, 14.881, 11.962]], "Te": [[5.281, 6.58, 10.723], [7.447, 2.237, 6.886], [2.596, 3.718, 11.826], [9.273, 6.87, 10.018], [2.653, 0.58, 14.263], [12.569, 4.44, 4.671], [15.036, 13.997, 12.018], [3.913, 13.015, 11.655], [12.64, 9.336, 9.126], [10.326, 9.162, 13.365], [3.854, 10.771, 14.913], [4.483, 14.204, 2.535], [14.306, 5.522, 13.069], [1.022, 11.552, 9.275], [13.026, 12.103, 5.939], [0.342, 8.524, 6.55], [2.813, 10.565, 3.722], [10.683, 0.74, 5.715], [6.901, 1.864, 2.742], [11.727, 8.075, 6.842], [10.851, 10.079, 3.471], [13.013, 2.54, 0.386], [2.769, 7.334, 1.059], [14.064, 9.484, 12.319], [6.991, 10.364, 11.266], [1.846, 3.763, 0.694], [5.34, 5.076, 3.246], [14.826, 9.908, 1.277], [6.149, 14.73, 14.435], [14.551, 15.005, 8.556], [10.868, 6.289, 0.846], [4.567, 1.168, 9.192], [12.056, 12.119, 15.088], [10.035, 14.964, 14.089], [9.418, 3.032, 3.128], [10.805, 4.212, 8.122], [3.334, 5.626, 7.338], [1.665, 4.672, 4.374], [7.525, 8.193, 3.44], [1.89, 8.021, 10.419], [6.52, 7.324, 14.822], [7.055, 14.109, 5.883], [8.162, 3.499, 14.504], [0.428, 13.868, 1.15], [12.42, 1.756, 12.039], [2.853, 13.866, 6.418], [10.279, 0.151, 9.608], [4.213, 2.077, 5.294], [14.144, 6.491, 2.039], [9.249, 11.189, 7.504], [15.143, 3.994, 8.449], [7.685, 3.108, 10.861], [7.345, 11.867, 4.303], [4.306, 9.69, 7.352], [10.801, 12.368, 11.377], [7.209, 14.287, 10.265], [14.763, 1.17, 4.732], [11.846, 5.74, 11.801], [8.161, 11.367, 0.445], [10.679, 14.102, 2.628], [7.369, 6.451, 6.949]]}}, "run_times": ["melt and quench on a learned NEP in LAMMPS, and an anneal on PET-MAD-S 1.6, 6 runs (100 atoms): 604 to 713 s each on 4 vCPUs (AMD EPYC).", "r²SCAN+rVV10 relaxation in VASP, 6 runs (100 atoms): 422 to 816 s each on 16 vCPUs (AMD EPYC, Intel Xeon).", "r²SCAN response to a field in VASP, 4 runs (100 atoms): 1,151 to 1,958 s each on 16 vCPUs (AMD EPYC, Intel Xeon).", "r²SCAN+rVV10 force constants in VASP, 4 runs (100 atoms): 496 to 1,152 s each on 16 vCPUs (AMD EPYC, Intel Xeon).", "r²SCAN+rVV10 elastic constants in VASP, 6 runs (100 atoms): 764 to 1,088 s each on 16 vCPUs (AMD EPYC, Intel Xeon).", "HSE06 levels in VASP, 4 runs (100 atoms): 130 to 234 s each on 16 vCPUs (AMD EPYC, Intel Xeon).", "r²SCAN optical spectrum in VASP, 4 runs (100 atoms): 434 to 732 s each on 16 vCPUs (AMD EPYC, Intel Xeon)."]}